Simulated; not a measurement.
{"property": "adsorption energy", "adsorbate": "tBuOH", "adsorbate_name": "tert-butanol", "adsorbate_formula": "C4H10O", "surface": "bare Cu(111)", "series": ["Adsorption of water and the alcohols, ROH, on bare Cu(111), changing the group R", "Adsorption of tBuOH on the close-packed faces of bare metals, changing the metal", "Adsorption of tBuOH on the metals, nitrides and oxides that meet in selective deposition, changing the surface"], "definition": "The energy of the slab with one adsorbate, less those of the relaxed clean slab and the free adsorbate, so that a negative one means binding. It has no zero-point, thermal or spin–orbit term.", "method": "Plane-wave PAW DFT, with a dipole correction and Gaussian smearing of 0.2 eV, extrapolated to none. r²SCAN+rVV10 relaxed the slabs at a cutoff of 570 eV with a shifted 2×2 mesh, and their energies are single points with a shifted 4×4 mesh. rev-vdW-DF2 and vdW-DF2 each relaxed the lowest structure and its references again, with no search of its own (so a looser form may be lower in it) and with the slab scaled to its own lattice, at 510 eV (570 for vdW-DF2). The free adsorbate is in a box, at Γ with 0.01 eV of smearing, relaxed from a conformer that the learned potential OrbMol chose. The DFT code's cutoffs are the middle of a smooth edge, and its single points have its search for lower electronic states. The slab's runs have no spin.", "slab": "The slab was cut from the bulk crystal, with 4 atomic layers. The lowest 2 are held at the bulk's places. Its cell has 64 Cu, and one adsorbate on one side, which is 1.14 per nm².", "search": "The learned potential PET-MAD with D3 and another learned potential proposed poses from 240 starts and 48 further moves. DFT took a few steps in 10 trials, and went on to relax 5. The search was for the whole molecule, and didn't look for its reactions, whose products may lie much lower. Starts were put in contact, so a barrier may lie between the gas and a structure here.", "known_errors": "Against 16 measured energies of NH₃ and small organic molecules on Cu, Ag, Au and Pt, r²SCAN+rVV10 failed our check. It missed them by 0.22 eV on average (31% of their mean), always binding too strongly, and changes between like cases by 0.22 eV (42%). The other methods' errors in the energies were 11% in rev-vdW-DF2, 34% in vdW-DF2 and 55% in RPBE (4 cases). Against the RPA on its own structures, on Cu, Ru, Mo and TiN, r²SCAN+rVV10 bound molecules more strongly by 0.42 eV on average (44%, in 38 cases), and atoms and radicals by 0.45 eV (12%, in 17). rev-vdW-DF2 did so by 21% and 13%. In 70 random cases, two searches that were at least as thorough as this one differed by over 0.05 eV in five (by up to 1.2 eV, or about 50%), and in a sixth only one of them found a minimum with the molecule whole. So a lower structure is missed in a few per cent or more. In 25 cases, 1.3 to 2 times the area moved the energy by 0.02 eV on average (1%), and 0.19 at most. On ten metallic faces two more held layers moved CO's and O's energies by 0.06 eV on average (2%), and by 0.13 at most.", "adsorption_energy_eV": {"r²SCAN+rVV10": -0.74, "rev-vdW-DF2": -0.56, "vdW-DF2": -0.45}, "agreement": "The 3 functionals agree on the sign. They span 0.29 eV, or 39% of r²SCAN+rVV10's value.", "log10_of_the_desorption_rate_per_s": {"about": "Only an estimate, which takes the binding energy for the barrier. Its prefactor of 1e16 per second is assumed, and could be off by two or three powers of ten. Each 0.1 eV of error in the energy is about another, and r²SCAN+rVV10 mostly binds too strongly, so the true rate is probably higher, and may lie outside the range. A reaction may come first.", "150 °C": {"r²SCAN+rVV10": 7, "range_over_the_functionals": [7, 11]}, "300 °C": {"r²SCAN+rVV10": 9, "range_over_the_functionals": [9, 12]}}, "in_r²SCAN+rVV10": {"geometry": {"about": "A bond here is a distance within 0.4 Å of the sum of two covalent radii, or 0.3 Å with H.", "binding": "Its O is bonded to 1 Cu of the surface.", "bonds_to_the_surface": {"adsorbate O (which had bonds to 1 C and 1 H) to surface Cu": {"ang": [2.17], "bond_index_ICOBI": [0.12]}}, "height_of_its_lowest_O_over_the_outermost_Cu_ang": 2.25, "its_most_changed_bonds_free_and_adsorbed_ang": {"C–O": [[1.438, 1.466]]}, "angles_free_and_adsorbed_deg": {"at its bonded O": [[107.7], [108.6]]}, "largest_move_in_the_slab_but_for_H_ang": {"Cu": 0.11}, "shortest_distance_to_its_periodic_images_ang": 5.78}, "parts_of_the_energy_eV": {"straining_the_slab": 0.04, "straining_the_adsorbate": 0.03, "between_its_periodic_images_without_the_slab": 0.0, "joining_the_two_in_those_shapes": -0.81}, "rVV10's_term_within_the_whole_eV": -0.38, "bader_charges_e": {"net_on_the_adsorbate's_atoms": 0.0, "at_its_closest_bonds_before_and_after": {"adsorbate O (which had bonds to 1 C and 1 H)": [-1.11, -1.12], "surface Cu": [-0.03, 0.16]}}, "dipole_of_the_free_adsorbate_debye": 1.57, "work_function_clean_and_covered_eV": [4.93, 3.73], "d_band_centre_of_the_clean_site_from_the_fermi_level_eV": {"Cu": -2.61}, "structure": {"about": "In Å, from the slab's nearest atom, with z along the outward normal.", "cell_ang": [[10.07, 0.0, 0.0], [-5.035, 8.721, 0.0], [0.0, 0.0, 27.0]], "adsorbate": ["C 0.56 -1.73 3.20", "C 0.52 -0.22 3.30", "C 1.92 0.38 3.25", "C -0.23 0.24 4.54", "O -0.25 0.23 2.14", "H 1.08 -2.16 4.06", "H 1.10 -2.05 2.30", "H -0.45 -2.15 3.16", "H 2.44 0.04 2.34", "H 1.88 1.47 3.23", "H 2.50 0.07 4.11", "H -0.29 1.33 4.57", "H -1.25 -0.17 4.54", "H 0.28 -0.10 5.44", "H -0.39 1.18 2.21"], "nearest_atoms_of_the_slab": ["Cu 0.00 0.00 0.00", "Cu 1.26 -2.19 -0.12", "Cu 2.53 0.01 -0.12", "Cu -1.28 2.22 -0.14", "Cu 1.25 2.21 -0.13", "Cu -2.54 0.01 -0.12", "Cu -1.28 -2.19 -0.12", "Cu -0.01 -4.36 -0.11", "Cu 3.77 2.19 -0.11", "Cu 5.03 0.01 -0.10", "Cu 3.77 -2.18 -0.11", "Cu 2.51 -4.35 -0.10"]}}, "as_the_other_functionals_relaxed_it": {"rev-vdW-DF2": {"lattice_longer_by_percent": 1.3, "bond_from_its_O_to_Cu_ang": 2.23}, "vdW-DF2": {"lattice_longer_by_percent": 5.4, "binding": "Its O is near enough to the surface's Cu for a long or partial bond.", "distance_from_its_O_to_Cu_ang": 2.43}}, "orbital_levels_from_the_vacuum_eV": {"about": "An empty level within 1.2 eV of the vacuum is left out.", "r²SCAN+rVV10": {"free_adsorbate": {"highest_filled": -6.47}}}, "runs_below": "They are those on the slab with its adsorbate, and any that ran out of memory. The references' had like inputs, and are left out with their warnings. The first steps were stopped after six on purpose, which the DFT code can call a failure.", "run_times": ["relaxations with a learned potential, and not DFT (79 atoms): 19 s on one shared H100.", "search for poses with the learned potential PET-MAD-S 1.6.0 and D3 (79 atoms): 996 s on 16 vCPUs (AMD EPYC).", "r²SCAN+rVV10 first steps from several poses in the DFT code, 3 runs (79 atoms): 493 to 1,053 s each on 8 vCPUs (AMD EPYC).", "r²SCAN+rVV10 relaxation, 5 runs (79 atoms): 108 to 865 s each on 8 vCPUs (AMD EPYC).", "r²SCAN+rVV10 single point, 3 runs (79 atoms): 305 to 629 s each on 16 vCPUs (AMD EPYC).", "rev-vdW-DF2 relaxation (79 atoms): 409 s on 8 vCPUs (AMD EPYC).", "rev-vdW-DF2 single point (79 atoms): 97 s on 16 vCPUs (AMD EPYC).", "vdW-DF2 relaxation (79 atoms): 962 s on 8 vCPUs (AMD EPYC).", "vdW-DF2 single point (79 atoms): 184 s on 16 vCPUs (AMD EPYC)."]}